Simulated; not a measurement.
{"material": "amorphous Mg₀.₇Ba₀.₃O₁ on GaN", "family": "amorphous insulators on GaN and silicon carbide", "design": {"channel": "GaN", "host": "Mg", "guest": "Ba", "share": 0.3, "nitrogen": 0}, "what": "one cell of amorphous Mg₀.₇Ba₀.₃O₁", "formula": "Ba17Mg40O57", "method": "Quenched from the melt with the learned potential PET-MAD, which also gave the vibrations, and relaxed with its cell in r²SCAN (our DFT code). The gap with vibrations is from one snapshot, so its difference from the gap at rest is noisy. A gap is at Γ. It passes over one filled level for every 20 anions, and up to as many empty ones that are spread over fewer than ten atoms. The optical permittivity is from r²SCAN in VASP.", "check_against_measurements": {"summary": "Barriers for holes were compared with 18 photoemission values from three groups, mostly of simple oxides on GaN. A change of insulator within one group's values was 0.63 eV off, against 1.03 eV for predicting no change, but among the metal oxides alone it was hardly better than predicting no change. Barriers for electrons failed the same check (1.6 eV off, no better than no change), and oxynitrides, the interface's own dipole and the other properties are unchecked.", "properties": {"barrier for holes": {"bar": "missed, with an error in a change of 0.63 eV, where 0.5 was allowed and predicting no change gives 1.03", "least_change_taken_as_resolved": "0.65 eV"}}, "failed": {"barrier for electrons": "an error in a change of 1.63 eV, against a bar of 0.50 and 1.60 for predicting no change"}}, "known_limit": "Against 12 measured cases on GaN and SiC, ten of this method's conduction edges were within about 0.8 eV, as often high as low. MgO's was about 3 eV too low, and that of an oxide of Al and Ti 1.5 eV too high. So a change in the barrier for electrons between insulators was no better than predicting none.", "caveats": ["By our own rule, a cell is partly crystallised if its cations' strongest Bragg peak is over half a perfect crystal's. Glassy ones have 0.15 to 0.4 of it, and some lie between.", "The hybrid's gaps of these glasses can miss those of real films by about 2 eV either way. Silica's is 9.9 eV against a measured 8.9 (Afanas'ev and Stesmans, 2000), and MgO's barriers on GaN are 2.3 eV for holes and 0.1 for electrons, against a measured 1.2 and 2.8 (Supardan and colleagues, 2019)."], "quench_ps": 13.8, "partly_crystallised": false, "density_g_cm3": 3.978, "optical_permittivity_zz": 3.167, "gap_ev": {"r2scan": 3.239, "hse06": 4.143, "dielectric_dependent_pbe0": 5.443, "dielectric_dependent_pbe0_with_vibrations": 5.368}, "cations": {"Ba": {"anions_around": 5.353, "median_bond_angstrom": 2.719}, "Mg": {"anions_around": 4.275, "median_bond_angstrom": 1.997}}, "largest_force_left_ev_angstrom": 0.033, "structure_from_learned_potential": {"lattice_angstrom": [[12.078, 0.0, 0.0], [0.0, 12.078, 0.0], [0.0, 0.0, 12.078]], "sites_fractional": [["Mg", 0.4073, 0.6886, 0.5334], ["Ba", 0.9993, 0.3687, 0.0518], ["Ba", 0.231, 0.5661, 0.7511], ["Ba", 0.7054, 0.2955, 0.9166], ["Mg", 0.8472, 0.5281, 0.9215], ["O", 0.6452, 0.337, 0.4938], ["O", 0.8918, 0.1955, 0.6239], ["O", 0.3087, 0.6007, 0.2131], ["Mg", 0.2274, 0.8028, 0.939], ["Mg", 0.8263, 0.8458, 0.919], ["O", 0.1741, 0.9038, 0.4103], ["O", 0.8468, 0.8899, 0.7712], ["Ba", 0.5172, 0.6605, 0.2681], ["O", 0.1117, 0.7916, 0.8116], ["O", 0.3122, 0.1824, 0.7244], ["O", 0.6249, 0.3078, 0.1403], ["O", 0.9343, 0.4959, 0.3952], ["O", 0.9628, 0.8463, 0.0086], ["O", 0.5391, 0.2764, 0.722], ["Ba", 0.8312, 0.3899, 0.5704], ["O", 0.4099, 0.2274, 0.5072], ["Mg", 0.9928, 0.454, 0.7675], ["Ba", 0.8552, 0.6824, 0.7021], ["Ba", 0.002, 0.0589, 0.0015], ["Mg", 0.0955, 0.8391, 0.1105], ["Mg", 0.4659, 0.1355, 0.7777], ["Mg", 0.5726, 0.4554, 0.4114], ["O", 0.3912, 0.0027, 0.4571], ["Mg", 0.9264, 0.0588, 0.2957], ["Ba", 0.529, 0.8538, 0.8051], ["O", 0.1132, 0.7346, 0.2379], ["Mg", 0.018, 0.6138, 0.3146], ["Mg", 0.4633, 0.1311, 0.385], ["O", 0.3453, 0.7662, 0.8435], ["O", 0.5048, 0.8083, 0.5903], ["O", 0.2631, 0.7262, 0.603], ["O", 0.8854, 0.2098, 0.912], ["Mg", 0.4692, 0.2998, 0.1849], ["O", 0.5915, 0.6521, 0.8375], ["Mg", 0.3847, 0.3295, 0.6817], ["O", 0.3619, 0.3821, 0.0923], ["Mg", 0.6728, 0.6912, 0.9687], ["O", 0.7733, 0.0387, 0.246], ["Mg", 0.0631, 0.4975, 0.5094], ["Mg", 0.2999, 0.0515, 0.0069], ["O", 0.3643, 0.76, 0.3948], ["O", 0.0023, 0.8367, 0.5903], ["O", 0.5519, 0.0475, 0.6736], ["O", 0.9076, 0.7422, 0.3547], ["Mg", 0.8061, 0.5926, 0.3927], ["Mg", 0.531, 0.9613, 0.5391], ["O", 0.0354, 0.5674, 0.6502], ["Mg", 0.3052, 0.4403, 0.2325], ["O", 0.2351, 0.9155, 0.0546], ["O", 0.1289, 0.6207, 0.4355], ["O", 0.0815, 0.3186, 0.763], ["Mg", 0.0067, 0.8988, 0.7499], ["Mg", 0.9938, 0.1823, 0.4932], ["O", 0.8055, 0.4353, 0.0419], ["Mg", 0.238, 0.6824, 0.3385], ["O", 0.4279, 0.1389, 0.228], ["O", 0.8226, 0.4577, 0.776], ["Mg", 0.3305, 0.3548, 0.4417], ["O", 0.3901, 0.4465, 0.8041], ["O", 0.0167, 0.9561, 0.2094], ["Mg", 0.1029, 0.7093, 0.5671], ["Mg", 0.1801, 0.0881, 0.7204], ["O", 0.0446, 0.0524, 0.7884], ["Ba", 0.1947, 0.1479, 0.2595], ["Mg", 0.2504, 0.8249, 0.7267], ["Mg", 0.6709, 0.971, 0.3547], ["O", 0.4429, 0.4009, 0.3241], ["O", 0.9743, 0.2155, 0.3166], ["O", 0.6886, 0.5156, 0.305], ["Mg", 0.1631, 0.6086, 0.1428], ["O", 0.1496, 0.6956, 0.0179], ["O", 0.0425, 0.3409, 0.5045], ["Ba", 0.3634, 0.9105, 0.2535], ["Mg", 0.6313, 0.7303, 0.5232], ["Ba", 0.4283, 0.5712, 0.9784], ["Mg", 0.0143, 0.6982, 0.9324], ["O", 0.8324, 0.6836, 0.9259], ["O", 0.2429, 0.9598, 0.6412], ["O", 0.2726, 0.4047, 0.5881], ["Mg", 0.0463, 0.3711, 0.3356], ["O", 0.1855, 0.1579, 0.045], ["O", 0.2133, 0.3409, 0.3269], ["O", 0.7137, 0.8728, 0.481], ["O", 0.1437, 0.1371, 0.5593], ["O", 0.6081, 0.6009, 0.0842], ["O", 0.7519, 0.6263, 0.5398], ["Ba", 0.5868, 0.5029, 0.6991], ["Ba", 0.8124, 0.8272, 0.1752], ["Ba", 0.2762, 0.3006, 0.9237], ["Mg", 0.3008, 0.8724, 0.5036], ["O", 0.4368, 0.0814, 0.9297], ["Mg", 0.9662, 0.1992, 0.7702], ["O", 0.0707, 0.4923, 0.2061], ["O", 0.9473, 0.0059, 0.4484], ["O", 0.6839, 0.8579, 0.9925], ["O", 0.526, 0.5911, 0.4936], ["O", 0.0116, 0.5303, 0.9069], ["Ba", 0.7708, 0.0335, 0.6404], ["Ba", 0.5969, 0.0367, 0.0958], ["O", 0.6098, 0.0926, 0.4457], ["Mg", 0.5664, 0.2138, 0.5693], ["Ba", 0.738, 0.2549, 0.3109], ["Mg", 0.8768, 0.8511, 0.4759], ["Mg", 0.3157, 0.1047, 0.5649], ["Mg", 0.6843, 0.4695, 0.1445], ["Mg", 0.0922, 0.9736, 0.5296], ["Mg", 0.1512, 0.2993, 0.6148], ["Mg", 0.0501, 0.8516, 0.3289], ["O", 0.5746, 0.8903, 0.249]]}, "structure_after_r2scan": {"lattice_angstrom": [[12.007, -0.261, 0.2], [-0.261, 11.904, -0.11], [0.2, -0.11, 12.33]], "sites_fractional": [["Mg", 0.4045, 0.6847, 0.5363], ["Ba", 0.0027, 0.3711, 0.044], ["Ba", 0.2233, 0.5627, 0.7541], ["Ba", 0.7041, 0.292, 0.9234], ["Mg", 0.846, 0.5278, 0.9272], ["O", 0.6501, 0.3458, 0.4892], ["O", 0.8925, 0.191, 0.6306], ["O", 0.311, 0.6033, 0.2108], ["Mg", 0.2299, 0.809, 0.9386], ["Mg", 0.8331, 0.8492, 0.9254], ["O", 0.1741, 0.8993, 0.4114], ["O", 0.8467, 0.8855, 0.7774], ["Ba", 0.5191, 0.662, 0.2695], ["O", 0.1107, 0.794, 0.815], ["O", 0.3168, 0.1781, 0.719], ["O", 0.6277, 0.3006, 0.144], ["O", 0.9258, 0.4888, 0.3957], ["O", 0.9687, 0.8477, 0.015], ["O", 0.5371, 0.2858, 0.7103], ["Ba", 0.8281, 0.379, 0.5805], ["O", 0.41, 0.2301, 0.5016], ["Mg", 0.9855, 0.4519, 0.7683], ["Ba", 0.8486, 0.6766, 0.7132], ["Ba", 0.0064, 0.0619, 0.0053], ["Mg", 0.0998, 0.8405, 0.1155], ["Mg", 0.4702, 0.1403, 0.7687], ["Mg", 0.5722, 0.4568, 0.41], ["O", 0.3951, 0.9989, 0.4592], ["Mg", 0.9248, 0.0522, 0.3003], ["Ba", 0.536, 0.8579, 0.803], ["O", 0.1184, 0.7351, 0.2388], ["Mg", 0.015, 0.6094, 0.3121], ["Mg", 0.4631, 0.1305, 0.3808], ["O", 0.3469, 0.7756, 0.8388], ["O", 0.5025, 0.8087, 0.5973], ["O", 0.2583, 0.7218, 0.6058], ["O", 0.8857, 0.2102, 0.9175], ["Mg", 0.4698, 0.297, 0.1854], ["O", 0.5924, 0.6575, 0.8409], ["Mg", 0.3814, 0.3288, 0.6727], ["O", 0.3728, 0.3835, 0.0916], ["Mg", 0.6716, 0.6943, 0.9704], ["O", 0.7774, 0.0349, 0.2397], ["Mg", 0.0488, 0.4986, 0.5065], ["Mg", 0.3123, 0.0593, 0.0188], ["O", 0.3651, 0.7529, 0.4005], ["O", 0.9951, 0.8315, 0.593], ["O", 0.5603, 0.0549, 0.6641], ["O", 0.9057, 0.7367, 0.345], ["Mg", 0.8044, 0.5917, 0.3921], ["Mg", 0.5348, 0.9607, 0.5345], ["O", 0.0263, 0.5635, 0.6497], ["Mg", 0.3087, 0.4402, 0.2303], ["O", 0.2455, 0.9172, 0.0594], ["O", 0.119, 0.6234, 0.4347], ["O", 0.0797, 0.3224, 0.7588], ["Mg", 0.0083, 0.8974, 0.7499], ["Mg", 0.9926, 0.1758, 0.4935], ["O", 0.8078, 0.4351, 0.0471], ["Mg", 0.2359, 0.6797, 0.3399], ["O", 0.4206, 0.133, 0.2271], ["O", 0.8153, 0.4537, 0.7841], ["Mg", 0.329, 0.355, 0.4381], ["O", 0.3877, 0.4518, 0.8001], ["O", 0.0243, 0.9566, 0.2149], ["Mg", 0.0985, 0.7071, 0.5705], ["Mg", 0.1775, 0.0902, 0.716], ["O", 0.0442, 0.0537, 0.7931], ["Ba", 0.1885, 0.1421, 0.2582], ["Mg", 0.2516, 0.8272, 0.7259], ["Mg", 0.6688, 0.974, 0.3484], ["O", 0.4438, 0.4043, 0.3212], ["O", 0.9742, 0.2109, 0.3183], ["O", 0.6872, 0.5221, 0.3022], ["Mg", 0.1665, 0.611, 0.1431], ["O", 0.1538, 0.6935, 0.0172], ["O", 0.0383, 0.3393, 0.5028], ["Ba", 0.3584, 0.9059, 0.2566], ["Mg", 0.6272, 0.7349, 0.5225], ["Ba", 0.4246, 0.5781, 0.9802], ["Mg", 0.0178, 0.7007, 0.9347], ["O", 0.833, 0.6849, 0.9329], ["O", 0.2336, 0.9573, 0.6369], ["O", 0.275, 0.4065, 0.5848], ["Mg", 0.0475, 0.3671, 0.3346], ["O", 0.1903, 0.1602, 0.0492], ["O", 0.2135, 0.341, 0.3258], ["O", 0.7007, 0.8809, 0.4731], ["O", 0.142, 0.1375, 0.5596], ["O", 0.6067, 0.5981, 0.0828], ["O", 0.771, 0.6694, 0.5305], ["Ba", 0.5803, 0.5033, 0.7025], ["Ba", 0.8106, 0.819, 0.1751], ["Ba", 0.2974, 0.2935, 0.9221], ["Mg", 0.2969, 0.868, 0.5039], ["O", 0.4407, 0.1012, 0.9249], ["Mg", 0.9652, 0.1959, 0.775], ["O", 0.0711, 0.4891, 0.2062], ["O", 0.9465, 0.0008, 0.4499], ["O", 0.6883, 0.8629, 0.9978], ["O", 0.5308, 0.5917, 0.4988], ["O", 0.0104, 0.5324, 0.9029], ["Ba", 0.7771, 0.0191, 0.6373], ["Ba", 0.6057, 0.0369, 0.1002], ["O", 0.6115, 0.1025, 0.4324], ["Mg", 0.5684, 0.2159, 0.561], ["Ba", 0.7465, 0.2626, 0.3092], ["Mg", 0.86, 0.8202, 0.4799], ["Mg", 0.3147, 0.1031, 0.5611], ["Mg", 0.6816, 0.4693, 0.1454], ["Mg", 0.0881, 0.9685, 0.5287], ["Mg", 0.1448, 0.304, 0.61], ["Mg", 0.0469, 0.8497, 0.3313], ["O", 0.5715, 0.8879, 0.2465]]}, "run_times": ["r²SCAN and HSE06 on the channel's crystal in our DFT code (4 atoms): 11 s on 16 vCPUs (Intel Xeon).", "melt, quench and vibrations of the glass with PET-MAD, 6 runs (114 atoms): 1,290 to 1,494 s each on 4 vCPUs (Intel Xeon).", "r²SCAN relaxation of the glass in our DFT code, 6 runs (114 atoms): 246 to 1,101 s each on 16 vCPUs (Intel Xeon).", "levels of the glass in our DFT code, once with HSE06 and twice with dielectric-dependent PBE0, 6 runs (114 atoms): 448 to 761 s each on 16 vCPUs (Intel Xeon).", "melt and quench of the insulator on the channel with PET-MAD, 10 runs (297 atoms): 540 to 1,644 s each on 16 vCPUs (AMD EPYC, Intel Xeon).", "r²SCAN relaxation of the stack in our DFT code, 10 runs (387 atoms): 394 to 1,120 s each on 16 vCPUs (Intel Xeon)."]}